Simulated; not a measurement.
{"formula": "Y3Co2Ga9", "space_group": "Immm", "property": "relaxed structure and formation energy", "method": {"name": "r²SCAN", "program": "dft", "known_error": "On magnetic metals in our tests, it missed measured formation enthalpies by 0.08 eV per atom and volumes by 2% on average. Its competing phases and elements may have used any of our builds. Put on one zero, their energies agreed within 0.13 meV per atom in nine of ten, but about one magnetic run in fifty ended in another state."}, "notes": ["A learned potential took the relaxation's first steps, and DFT finished it. No distortion of lower symmetry was looked for, except any that an order of spins or orbitals brings, so the crystal may be unstable against one.", "The hull is built from a list of measured and predicted phases of these elements, in the same method. Most of those were relaxed by a learned potential and then loosely by DFT, which in a few left the potential's cell as it was.", "In our tests the cohesive energies of 22 transition metals missed by 0.4 eV per atom on average, and a compound carries its elements' errors in proportion.", "The states at the Fermi level are averaged over about 0.1 eV.", "A label such as Y1 counts that element's sites, in the structure's order.", "The formation energy is relative to hcp Y (ferromagnetic in r²SCAN, unlike the real metal; the moments lower that metal by about 40 meV per Y atom), ferromagnetic fcc Co (lower in r²SCAN than its usual form) and α-Ga.", "Our list of phases has no other structure of this formula, so none was compared.", "r²SCAN puts the magnetic metals Cr, Fe and Co too low in energy beside many of their compounds, so one that has been made can seem unstable, most of all where that element is among its competing phases. In our tests, the formation energies of CoSb, Co₂P, Zr₂Co, HfCo₂, FeGe, FeSi and Cr₃Si lay about 0.1 to 0.2 eV per atom above measured ones, but those of Pt's alloys with Cr or Fe (CrPt₃, FePt, FePt₃ and Fe₃Pt) lay about as far below.", "r²SCAN can give a metal moments that are too large, or that the real one lacks, and can choose the wrong order."], "structure": {"cell": {"a": 4.164, "b": 9.42, "c": 12.238}, "sites": [["Y", "2a", 0, 0, 0], ["Y", "4i", 0, 0, 0.3042], ["Co", "4h", 0, 0.1797, 0.5], ["Ga", "2d", 0.5, 0, 0.5], ["Ga", "8l", 0, 0.2835, 0.131], ["Ga", "8l", 0, 0.3624, 0.3488]], "relaxed_in": "r²SCAN", "before_relaxation": {"source": "a calculated one from the Alexandria database", "space_group": "Immm", "cell": {"a": 4.207, "b": 9.486, "c": 12.232}, "sites": [["Y", "2a", 0, 0, 0], ["Y", "4i", 0, 0, 0.3032], ["Co", "4h", 0, 0.1794, 0.5], ["Ga", "2d", 0.5, 0, 0.5], ["Ga", "8l", 0, 0.2831, 0.1295], ["Ga", "8l", 0, 0.362, 0.3484]]}}, "values": {"formation_energy_eV_per_atom": -0.543, "energy_above_hull_meV_per_atom": 30, "cohesive_energy_eV_per_atom": 3.93, "band_gap_eV": 0.0, "states_at_fermi_level_per_eV_per_atom": 0.19, "unenhanced_sommerfeld_coefficient_mJ_per_K2_per_mol_of_atoms": 0.45, "density_g_per_cm3": 7.0, "volume_Å3_per_atom": 17.14, "magnetic_order": "antiferromagnetic", "kind_of_order_is_decided_in_this_method": true, "net_moment_μB_per_formula_unit": 0.0, "dimensions_of_bonding": 3, "is_polar": false, "nearest_neighbours_Å": {"Ga–Ga": 2.51, "Co–Ga": 2.53, "Y–Co": 2.93, "Y–Ga": 3.02}, "neighbours": {"Y1": "12 Ga (8 at 3.07 and 4 at 3.11 Å), 4 Co at 3.67 Å and 2 Y at 3.72 Å", "Y2": "2 Co at 2.93 Å, 14 Ga at 3.02 to 3.46 Å and 1 Y at 3.72 Å", "Co": "8 Ga (2 at 2.53, 4 at 2.65 and 2 at 2.68 Å) and 2 Y at 2.93 Å", "Ga1": "4 Ga at 2.59 Å, 4 Co at 2.68 Å and 4 Y at 3.17 Å", "Ga2": "4 Ga (2 at 2.51, 1 at 2.59 and 1 at 2.77 Å), 2 Co at 2.65 Å and 4 Y (2 at 3.02, 1 at 3.11 and 1 at 3.41 Å) [1 more Ga at 3.21 Å]", "Ga3": "4 Ga (2 at 2.51, 1 at 2.59 and 1 at 2.77 Å), 1 Co at 2.53 Å and 5 Y (2 at 3.07, 2 at 3.09 and 1 at 3.46 Å)"}, "shortest_distances_of_other_pairs_Å": {"Co–Co": 3.39}, "lowest_mixture_of_other_formulas": [{"formula": "Y2Co3Ga9", "space_group": "Cmcm", "share_of_atoms": 0.556, "formation_energy_eV_per_atom": -0.457, "structure_is_from": "the Materials Project"}, {"formula": "YGa2", "space_group": "P6/mmm", "share_of_atoms": 0.393, "formation_energy_eV_per_atom": -0.773, "structure_is_from": "the Materials Project"}, {"formula": "YCo6Ga6", "space_group": "Immm", "share_of_atoms": 0.052, "formation_energy_eV_per_atom": -0.31, "structure_is_from": "the Materials Project"}], "energy_above_that_mixture_meV_per_atom": 30}, "notes_on_the_results": {"notes": ["The relaxed crystal is itself among the listed phases, one from Alexandria.", "Its electrons could fill whole bands, but these overlap the next by at least 0.96 eV."]}, "run_times": {"relaxation_and_ground_state": ["The learned potential PET-OMat, first guess at the structure, which DFT may not use (14 atoms): 8 s on 4 vCPUs (Intel Xeon).", "r²SCAN single point, 7 runs: from 9 s (14 atoms, 135 k-points, light settings) to 61 s (28 atoms, 72 k-points, spin-polarised, light settings) on 4 vCPUs, summing to 3.9 min.", "r²SCAN single point, 5 runs (spin-polarised): from 13 s (14 atoms, 160 k-points, light settings) to 56 s (28 atoms, 192 k-points) on 16 vCPUs, summing to 2.2 min.", "r²SCAN single point, 6 runs (28 atoms, spin-polarised, light settings): from 4 s to 4 s (both of those: 80 k-points) on one H100 GPU, summing to 24 s.", "r²SCAN relaxation (14 atoms, 160 k-points, spin-polarised, 6 steps): 56 s on 4 vCPUs (AMD EPYC 9R45).", "r²SCAN relaxation (28 atoms, 80 k-points, spin-polarised, 6 steps): 1.7 min on 16 vCPUs (AMD EPYC).", "r²SCAN single point with band energies (28 atoms, 192 k-points, bands at 168 k-points, spin-polarised): 7 s on one H100 GPU.", "Together these used 82 vCPU-minutes and 31 s of an H100."]}}